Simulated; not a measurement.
{"series": "F atoms through sheets with two chalcogen vacancies, one in each face and as close as they can be", "what_changes": "the sheet", "about": "These values are gathered from the members' own records, and the series may have further members that aren't given here. A pair of members is compared in the methods that have both. The methods disagree on it if two put it in opposite orders, each by more than any stated margin, and it's otherwise too close to tell if one is within that margin. Signs are counted likewise. A percentage is null where the mean size is within the margin. Agreement between methods doesn't show that they're right.", "quantities": [{"quantity": "the barrier for one neutral atom to pass through, from where it lands on the upper face (0 where it falls into the opening; a low one can hide a deep trap, as it leaves out the energy to get away), in eV", "methods_and_checks": ["Plane-wave PAW DFT in VASP 6.6.1, on a neutral, free-standing sheet. r²SCAN+rVV10 (in TaS₂ and NbS₂, rev-vdW-DF2) relaxed the minima and paths, which the learned potential PET-MAD-S 1.6 proposed, and the other functionals are single points at its structures. Energies are static, with no zero-point terms. This kind missed its only measured barrier: r²SCAN+rVV10 gives 4.2 eV for H through flat graphene, four times the 1.0 eV that one lab infers for it (Sun et al., arXiv:1912.09220), perhaps of another process. H's binding to graphene is within 3% of a value inferred from its lifetime on graphite, and Si's bond in graphene's vacancy within 4% of its imaged length. Six of seven observed sites or moments are right. The exception is H on h-BN, which is seen on B in a thin film, and here rests unbonded. Nothing is checked for the chalcogenides, or for a barrier at a defect. The search can miss a lower path or minimum. Two random cases that were searched again, harder and from another seed, gave the same within 1 meV, which is too few to say how often. The cell's size is still untested for atoms. The other functionals are at the main one's lattice constant, so part of their spread is strain. In graphene and h-BN, RPBE gains about 0.8 eV for each Å by which the sheet's bonds lengthen in all, which can be most of a low barrier, and rev-vdW-DF2 a third of that. "], "members": [{"member": "monolayer 1H-MoS₂", "note": "In r²SCAN+rVV10 the top lies 2.6 eV under the free atom, so the barrier and any rate are only those of moving between two bound sites, and not of getting free. In r²SCAN+rVV10 the opening holds the atom 3.3 eV more tightly than the perfect sheet's face does, so getting away costs more than passing.", "r²SCAN+rVV10": 2.12, "HSE06+D3(BJ)": 1.64, "rev-vdW-DF2": 2.39, "RPBE+D3(0)": 2.33}, {"member": "monolayer 1H-WSe₂", "note": "In r²SCAN+rVV10 the top lies 1.9 eV under the free atom, so the barrier and any rate are only those of moving between two bound sites, and not of getting free. In r²SCAN+rVV10 the opening holds the atom 2.5 eV more tightly than the perfect sheet's face does, so getting away costs more than passing.", "r²SCAN+rVV10": 2.14, "HSE06+D3(BJ)": 2.05, "rev-vdW-DF2": 2.14, "RPBE+D3(0)": 2.19}, {"member": "monolayer 1H-WS₂", "note": "In r²SCAN+rVV10 the top lies 1.1 eV under the free atom, so the barrier and any rate are only those of moving between two bound sites, and not of getting free.", "r²SCAN+rVV10": 3.03, "HSE06+D3(BJ)": 2.69, "rev-vdW-DF2": 3.26, "RPBE+D3(0)": 3.22}], "agreement": {"margin": 0.1, "all methods": {"on_each_member's_sign": {"agree": 3, "disagree": 0}, "on_each_pair's_order": {"agree": 2, "disagree": 1}}, "HSE06+D3(BJ) against r²SCAN+rVV10": {"on_each_member's_sign": {"agree": 3, "disagree": 0}, "on_each_pair's_order": {"agree": 2, "disagree": 0, "too_close_to_tell": 1}, "mean_difference": -0.303, "mean_absolute_difference_as_percent_of_the_mean_size": 12.5, "mean_absolute_difference_in_changes_between_members_as_percent_of_their_mean_size": 42.9}, "rev-vdW-DF2 against r²SCAN+rVV10": {"on_each_member's_sign": {"agree": 3, "disagree": 0}, "on_each_pair's_order": {"agree": 2, "disagree": 0, "too_close_to_tell": 1}, "mean_difference": 0.167, "mean_absolute_difference_as_percent_of_the_mean_size": 6.9, "mean_absolute_difference_in_changes_between_members_as_percent_of_their_mean_size": 29.7}, "RPBE+D3(0) against r²SCAN+rVV10": {"on_each_member's_sign": {"agree": 3, "disagree": 0}, "on_each_pair's_order": {"agree": 2, "disagree": 0, "too_close_to_tell": 1}, "mean_difference": 0.15, "mean_absolute_difference_as_percent_of_the_mean_size": 6.2, "mean_absolute_difference_in_changes_between_members_as_percent_of_their_mean_size": 17.6}}}, {"quantity": "the atom's binding energy in the deepest minimum that was found at the opening with the sheet's atoms in their places, from the free atom (positive where it binds), in eV", "methods_and_checks": ["Plane-wave PAW DFT in VASP 6.6.1, on a neutral, free-standing sheet. r²SCAN+rVV10 (in TaS₂ and NbS₂, rev-vdW-DF2) relaxed the minima and paths, which the learned potential PET-MAD-S 1.6 proposed, and the other functionals are single points at its structures. Energies are static, with no zero-point terms. This kind missed its only measured barrier: r²SCAN+rVV10 gives 4.2 eV for H through flat graphene, four times the 1.0 eV that one lab infers for it (Sun et al., arXiv:1912.09220), perhaps of another process. H's binding to graphene is within 3% of a value inferred from its lifetime on graphite, and Si's bond in graphene's vacancy within 4% of its imaged length. Six of seven observed sites or moments are right. The exception is H on h-BN, which is seen on B in a thin film, and here rests unbonded. Nothing is checked for the chalcogenides, or for a barrier at a defect. The search can miss a lower path or minimum. Two random cases that were searched again, harder and from another seed, gave the same within 1 meV, which is too few to say how often. The cell's size is still untested for atoms. The other functionals are at the main one's lattice constant, so part of their spread is strain. In graphene and h-BN, RPBE gains about 0.8 eV for each Å by which the sheet's bonds lengthen in all, which can be most of a low barrier, and rev-vdW-DF2 a third of that. "], "members": [{"member": "monolayer 1H-MoS₂", "r²SCAN+rVV10": 4.68, "HSE06+D3(BJ)": 4.5, "rev-vdW-DF2": 4.67, "RPBE+D3(0)": 4.12}, {"member": "monolayer 1H-WSe₂", "r²SCAN+rVV10": 4.06, "HSE06+D3(BJ)": 3.81, "rev-vdW-DF2": 4.1, "RPBE+D3(0)": 3.54}, {"member": "monolayer 1H-WS₂", "r²SCAN+rVV10": 4.16, "HSE06+D3(BJ)": 3.92, "rev-vdW-DF2": 4.19, "RPBE+D3(0)": 3.66}], "agreement": {"margin": 0.1, "all methods": {"on_each_member's_sign": {"agree": 3, "disagree": 0}, "on_each_pair's_order": {"agree": 2, "disagree": 0, "too_close_to_tell": 1}}, "HSE06+D3(BJ) against r²SCAN+rVV10": {"on_each_member's_sign": {"agree": 3, "disagree": 0}, "on_each_pair's_order": {"agree": 2, "disagree": 0, "too_close_to_tell": 1}, "mean_difference": -0.223, "mean_absolute_difference_as_percent_of_the_mean_size": 5.2, "mean_absolute_difference_in_changes_between_members_as_percent_of_their_mean_size": 11.3}, "rev-vdW-DF2 against r²SCAN+rVV10": {"on_each_member's_sign": {"agree": 3, "disagree": 0}, "on_each_pair's_order": {"agree": 2, "disagree": 0, "too_close_to_tell": 1}, "mean_difference": 0.02, "mean_absolute_difference_as_percent_of_the_mean_size": 0.6, "mean_absolute_difference_in_changes_between_members_as_percent_of_their_mean_size": 8.1}, "RPBE+D3(0) against r²SCAN+rVV10": {"on_each_member's_sign": {"agree": 3, "disagree": 0}, "on_each_pair's_order": {"agree": 2, "disagree": 0, "too_close_to_tell": 1}, "mean_difference": -0.527, "mean_absolute_difference_as_percent_of_the_mean_size": 12.2, "mean_absolute_difference_in_changes_between_members_as_percent_of_their_mean_size": 9.7}}}]}